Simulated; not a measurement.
{"material": "amorphous SiO₂/largely crystalline HfO₂ with an oxide layer of 75% Y and 25% Ge", "family": "dipole layers between amorphous silica and largely crystalline hafnia", "design": {"dopant": "Y", "codopant": "Ge", "share": 25}, "added_cations_1e14_per_cm2": {"Ge": 1.81, "Y": 5.44}, "method": "Learned potentials made this structure. NEP89 quenched the two films, and PET-MAD relaxed them, and then, with every mass set to 25 u, melted the middle of the stack at 5000 K, held it at 3200 K for 4.5 ps, cooled it to 1400 K in 9 ps and then to 100 K, and relaxed it. r²SCAN at 500 eV (PAW, Γ point, dipole correction) then relaxed it for up to 12 steps, towards 0.12 eV/Å. Atoms tagged 0 stayed where the potentials put them, and those tagged 2 moved as one body. The undoped stacks' and crystalline oxides' values were calculated beforehand in the DFT code, with the same PAW files. A threshold shift is the vacuum step of a blank, which is the same stack with a layer of HfO₂, less this stack's.", "check_against_measurements": "This method missed its check: for six elements, differences between mean shifts were 0.32 V off, where 0.25 was allowed and predicting no change gives 0.44. That supports a large change's direction, and not its size. The other quantities are unchecked. No measured shift was compared for Ge. Measured with Y alone, in other stacks: −0.14 V for 0.1 nm of its oxide, and −0.22 V for 0.7 nm (Zheng et al., IEEE Transactions on Electron Devices, 2022).", "limits": "There is no silicon channel, gate metal or fixed charge, and the layer was put at the interface by hand. The potentials have no explicit long-range electrostatics. PET-MAD's energies favour large dipoles more than r²SCAN's do, so it probably exaggerates differences between layers. The slab's free faces can set its gap. The melt's height is fixed by an assumed volume for each oxide, which the added thickness mostly repeats.", "note": "This is one small glass. Its step scatters from glass to glass by 0.6 to 1.2 V, depending on the layer, so only the mean of many is a prediction. A state's shares are as the DFT code divides it among the atoms, and another division would give other shares.", "zero_of_the_shifts": "The blank only adds HfO₂ to HfO₂, which should shift nothing, yet its vacuum step lies 0.26 ± 0.05 V from that of the stack with no layer, for an unknown cause. So the zero of these shifts is unsure by about that much, and those from the blank were mostly more negative than the measured ones.", "threshold_shift_of_all_cells_V": {"mean": -0.322, "standard_error": 0.075, "cells": 128, "mean_from_the_stack_with_no_layer": -0.057}, "r2SCAN": {"vacuum_step_hafnia_less_silica_eV": -0.626, "slab_gap_eV": 3.894, "highest_filled_state_shares": {"O": 0.96, "Si": 0.0, "Hf": 0.04, "Y": 0.0, "Ge": 0.0}, "lowest_empty_state_shares": {"O": 0.44, "Si": 0.0, "Hf": 0.53, "Y": 0.02, "Ge": 0.0}, "threshold_shift_V": -0.726, "largest_force_left_eV_per_angstrom": 0.256, "dopants": {"Ge": {"effective_coordination_number": 3.98, "oxygen_bond_angstrom": 1.745, "share_of_its_oxygens_on_Si": 0.38, "share_of_its_oxygens_on_Hf": 0.38}, "Y": {"effective_coordination_number": 5.6, "oxygen_bond_angstrom": 2.287, "share_of_its_oxygens_on_Si": 0.5, "share_of_its_oxygens_on_Hf": 0.57}}, "Si_O_Si_bridges": 42, "oxygens_on_one_Si": 13, "O_O_bonds": 0}, "structure_from_the_learned_potentials": {"cell_angstrom": [10.5, 10.5, 28.0], "elements": "O O O O Si O O Si O Si O Si O O O O O Si Si O O Si Si Si O Si O O O Si O O O Si Si O O O Si O Si O O Si O Si O O Si O O O O O Si O O O O O O Si O Si Si O O O Si O O Si O O Hf O O O O O Hf O Hf Hf O O O Hf Hf O Hf Hf O O Hf Hf O O O O O O O O O Hf O O Hf Hf O O O O O O O Hf O O O Hf Hf Hf O Hf Hf O O O Hf O O O Hf O O O Hf O Hf O Hf O Y O O Y Ge O O O O O O Y Y O O O O O Y Y Ge", "tags": "111010101100111010101010011111110101000001110000000000011001110011110001112212122212112122222111111122121221212212112121112111222212211221112122111111111111111111111", "positions_angstrom": [[2.745, 5.558, 11.574], [7.947, 8.24, 9.608], [0.381, 2.23, 9.184], [5.884, 2.443, 5.307], [1.271, 0.379, 10.73], [0.564, 1.267, 5.222], [0.019, 1.337, 11.435], [8.22, 1.629, 8.107], [9.01, 5.987, 9.084], [3.614, 6.284, 12.794], [4.979, 0.571, 7.072], [3.121, 4.092, 7.49], [5.943, 2.047, 11.924], [0.74, 9.833, 9.58], [8.37, 6.178, 18.292], [8.508, 2.124, 5.067], [9.983, 6.247, 11.641], [9.2, 8.319, 5.684], [1.644, 8.699, 8.772], [8.0, 7.351, 5.078], [5.483, 0.848, 9.664], [5.835, 0.018, 8.325], [8.018, 8.804, 11.146], [1.862, 1.843, 8.584], [3.276, 1.653, 5.438], [4.298, 8.03, 8.765], [8.42, 1.899, 9.694], [3.269, 4.943, 8.848], [1.052, 5.072, 9.81], [2.539, 5.985, 9.916], [9.557, 3.916, 10.89], [1.53, 7.396, 9.754], [7.012, 6.582, 7.355], [10.048, 5.434, 10.226], [3.934, 6.487, 5.977], [3.176, 9.206, 8.842], [9.583, 1.3, 7.304], [5.411, 6.386, 5.282], [4.66, 1.943, 6.257], [0.157, 7.94, 5.035], [6.974, 6.236, 5.754], [9.802, 7.775, 16.564], [1.958, 9.781, 16.709], [9.815, 2.406, 10.334], [1.915, 0.639, 7.492], [9.534, 1.0, 5.7], [1.792, 3.168, 7.622], [2.84, 7.321, 5.117], [8.152, 7.243, 8.315], [7.395, 0.229, 7.919], [2.162, 9.77, 5.232], [4.149, 7.168, 7.418], [7.429, 4.682, 5.436], [3.195, 5.057, 6.202], [1.643, 8.293, 5.614], [1.926, 10.026, 11.95], [8.522, 9.853, 15.257], [9.048, 9.944, 5.433], [7.467, 2.858, 7.349], [7.535, 7.595, 12.123], [5.177, 6.485, 12.48], [5.743, 0.589, 11.245], [4.41, 3.12, 7.346], [1.981, 0.748, 5.847], [3.232, 0.209, 12.856], [2.457, 1.303, 10.003], [5.646, 8.926, 8.61], [4.524, 10.298, 11.94], [7.337, 3.072, 5.741], [9.196, 7.953, 7.287], [1.437, 8.235, 7.211], [0.232, 6.545, 15.935], [9.507, 10.175, 17.924], [3.933, 3.065, 19.34], [2.126, 0.362, 22.537], [0.373, 6.761, 22.961], [2.919, 1.77, 12.775], [2.129, 9.609, 20.953], [4.748, 9.74, 16.695], [5.626, 9.616, 20.95], [9.125, 0.364, 22.535], [5.626, 7.09, 21.15], [9.007, 8.18, 18.486], [5.626, 0.366, 22.534], [4.536, 2.266, 16.673], [0.403, 7.981, 19.211], [5.626, 1.84, 21.144], [6.597, 9.85, 15.635], [7.377, 8.203, 21.433], [7.376, 4.321, 22.906], [5.626, 5.616, 22.538], [0.377, 2.949, 21.435], [3.877, 4.32, 22.91], [0.152, 2.885, 19.392], [4.275, 4.309, 15.78], [8.822, 1.445, 18.647], [7.433, 6.066, 14.409], [0.313, 9.391, 14.152], [10.308, 5.05, 16.491], [6.934, 0.849, 18.075], [0.376, 4.319, 22.906], [9.126, 7.084, 21.14], [10.429, 1.235, 15.321], [7.379, 6.763, 22.96], [7.285, 8.564, 19.433], [7.377, 2.953, 21.432], [2.126, 7.082, 21.147], [4.344, 0.561, 18.804], [3.875, 8.201, 21.437], [9.397, 4.521, 18.733], [7.376, 9.571, 22.908], [0.374, 9.568, 22.904], [9.302, 2.855, 17.326], [2.126, 1.832, 21.146], [7.594, 3.062, 19.281], [3.88, 8.071, 19.065], [3.874, 6.762, 22.965], [3.277, 0.772, 17.172], [9.127, 1.835, 21.146], [5.91, 4.286, 17.266], [2.399, 3.477, 15.366], [5.66, 2.604, 18.371], [3.875, 2.952, 21.435], [2.094, 3.718, 18.878], [0.182, 3.636, 13.962], [2.11, 6.926, 18.582], [2.126, 5.612, 22.539], [5.625, 4.368, 20.952], [3.875, 1.512, 22.961], [3.877, 9.57, 22.91], [0.041, 9.82, 16.044], [7.375, 1.513, 22.959], [9.124, 9.612, 20.95], [4.708, 6.34, 15.934], [5.5, 9.364, 18.696], [9.127, 4.362, 20.949], [0.376, 1.51, 22.964], [1.713, 7.045, 16.53], [0.486, 3.059, 15.903], [2.818, 7.593, 13.299], [9.126, 5.615, 22.533], [0.707, 5.385, 18.984], [0.377, 8.198, 21.432], [2.128, 4.361, 20.954], [3.452, 8.28, 15.399], [3.983, 7.008, 9.964], [5.851, 8.464, 14.405], [9.125, 4.936, 13.272], [6.499, 2.447, 13.554], [8.196, 2.843, 13.342], [5.546, 3.599, 14.396], [6.902, 8.423, 17.116], [3.007, 5.205, 17.943], [7.078, 10.137, 11.383], [6.661, 0.884, 14.327], [2.171, 3.651, 13.126], [9.171, 0.514, 13.502], [1.789, 2.221, 17.487], [0.087, 6.504, 14.321], [3.481, 5.156, 13.935], [9.427, 9.288, 11.787], [3.357, 10.176, 14.341], [0.648, 7.986, 12.594], [6.758, 6.25, 16.613], [6.47, 7.161, 13.412]]}, "structure_after_r2SCAN": {"cell_angstrom": [10.5, 10.5, 28.0], "elements": "O O O O Si O O Si O Si O Si O O O O O Si Si O O Si Si Si O Si O O O Si O O O Si Si O O O Si O Si O O Si O Si O O Si O O O O O Si O O O O O O Si O Si Si O O O Si O O Si O O Hf O O O O O Hf O Hf Hf O O O Hf Hf O Hf Hf O O Hf Hf O O O O O O O O O Hf O O Hf Hf O O O O O O O Hf O O O Hf Hf Hf O Hf Hf O O O Hf O O O Hf O O O Hf O Hf O Hf O Y O O Y Ge O O O O O O Y Y O O O O O Y Y Ge", "tags": "111010101100111010101010011111110101000001110000000000011001110011110001112212122212112122222111111122121221212212112121112111222212211221112122111111111111111111111", "positions_angstrom": [[2.718, 5.445, 11.46], [7.99, 8.292, 9.543], [0.379, 2.239, 9.153], [5.884, 2.443, 5.307], [1.296, 0.373, 10.742], [0.564, 1.267, 5.222], [0.007, 1.279, 11.382], [8.22, 1.629, 8.107], [8.959, 5.939, 8.996], [3.671, 6.202, 12.596], [4.979, 0.571, 7.072], [3.121, 4.092, 7.49], [5.905, 1.999, 11.917], [0.767, 9.831, 9.586], [8.325, 5.651, 17.928], [8.508, 2.124, 5.067], [9.889, 6.21, 11.495], [9.2, 8.319, 5.684], [1.659, 8.71, 8.763], [8.0, 7.351, 5.078], [5.452, 0.788, 9.688], [5.835, 0.018, 8.325], [8.033, 8.786, 11.097], [1.862, 1.843, 8.584], [3.276, 1.653, 5.438], [4.309, 8.027, 8.762], [8.417, 1.864, 9.692], [3.292, 4.93, 8.836], [1.011, 5.114, 9.65], [2.517, 5.965, 9.853], [9.562, 3.878, 10.806], [1.543, 7.42, 9.773], [7.012, 6.582, 7.355], [10.004, 5.392, 10.118], [3.934, 6.487, 5.977], [3.19, 9.207, 8.832], [9.583, 1.3, 7.304], [5.411, 6.386, 5.282], [4.66, 1.943, 6.257], [0.157, 7.94, 5.035], [6.974, 6.236, 5.754], [9.778, 7.389, 16.199], [1.858, 9.268, 16.554], [9.824, 2.356, 10.306], [1.915, 0.639, 7.492], [9.534, 1.0, 5.7], [1.792, 3.168, 7.622], [2.84, 7.321, 5.117], [8.152, 7.243, 8.315], [7.395, 0.229, 7.919], [2.162, 9.77, 5.232], [4.149, 7.168, 7.418], [7.429, 4.682, 5.436], [3.195, 5.057, 6.202], [1.643, 8.293, 5.614], [1.955, 10.043, 11.964], [8.495, 9.456, 14.793], [9.048, 9.944, 5.433], [7.467, 2.858, 7.349], [7.45, 7.535, 11.91], [5.239, 6.136, 12.287], [5.732, 0.536, 11.269], [4.41, 3.12, 7.346], [1.981, 0.748, 5.847], [3.255, 0.166, 12.898], [2.457, 1.322, 10.006], [5.654, 8.918, 8.594], [4.555, 10.207, 12.008], [7.337, 3.072, 5.741], [9.196, 7.953, 7.287], [1.437, 8.235, 7.211], [0.205, 6.203, 15.518], [9.39, 9.672, 17.661], [3.718, 2.338, 19.002], [1.915, -0.435, 22.193], [0.163, 5.964, 22.617], [3.024, 1.734, 12.777], [1.919, 8.812, 20.608], [4.685, 9.075, 16.392], [5.416, 8.819, 20.605], [8.914, -0.434, 22.191], [5.416, 6.292, 20.806], [8.824, 7.72, 18.141], [5.415, -0.431, 22.189], [4.338, 1.933, 16.326], [0.213, 7.257, 18.881], [5.415, 1.042, 20.799], [6.663, 9.575, 15.49], [7.167, 7.406, 21.089], [7.166, 3.524, 22.562], [5.415, 4.818, 22.194], [0.167, 2.151, 21.091], [3.667, 3.523, 22.565], [-0.057, 2.155, 19.019], [4.08, 4.129, 15.802], [8.727, 1.015, 18.064], [7.458, 5.849, 14.126], [0.646, 8.892, 14.071], [10.059, 4.722, 15.758], [6.936, 0.484, 17.168], [0.166, 3.521, 22.562], [8.916, 6.287, 20.796], [10.252, 0.874, 15.078], [7.169, 5.966, 22.616], [7.027, 7.797, 19.073], [7.166, 2.156, 21.088], [1.916, 6.284, 20.802], [4.446, 0.006, 18.302], [3.664, 7.404, 21.092], [9.176, 3.983, 18.541], [7.166, 8.774, 22.564], [0.164, 8.771, 22.559], [9.168, 2.624, 16.946], [1.916, 1.034, 20.801], [7.407, 2.309, 18.954], [3.66, 7.405, 18.788], [3.664, 5.964, 22.621], [3.258, 0.227, 16.561], [8.917, 1.038, 20.801], [5.786, 3.856, 17.125], [2.236, 3.411, 15.167], [5.489, 2.048, 17.989], [3.665, 2.155, 21.09], [1.916, 2.985, 18.501], [0.199, 3.189, 13.549], [1.928, 6.282, 18.285], [1.915, 4.815, 22.194], [5.415, 3.57, 20.607], [3.665, 0.714, 22.617], [3.667, 8.773, 22.566], [-0.01, 9.425, 15.757], [7.164, 0.716, 22.614], [8.913, 8.815, 20.606], [4.672, 6.099, 16.025], [5.235, 8.637, 18.372], [8.916, 3.564, 20.604], [0.166, 0.713, 22.62], [1.656, 6.491, 16.275], [0.359, 2.751, 15.522], [2.996, 7.622, 12.915], [8.915, 4.817, 22.188], [0.546, 4.655, 18.51], [0.166, 7.401, 21.088], [1.918, 3.563, 20.609], [3.361, 7.792, 15.144], [3.965, 6.996, 9.945], [5.748, 8.194, 14.188], [9.203, 4.75, 13.147], [6.403, 2.364, 13.577], [8.108, 2.751, 13.357], [5.401, 3.535, 14.328], [7.078, 7.981, 16.735], [2.898, 4.543, 17.661], [7.125, 10.147, 11.383], [6.651, 0.737, 14.232], [2.224, 3.619, 12.992], [8.927, 0.483, 13.321], [1.657, 1.664, 16.985], [0.321, 6.236, 13.904], [3.376, 5.301, 13.916], [9.443, 9.231, 11.744], [3.324, 10.183, 14.44], [0.743, 7.845, 12.282], [6.778, 5.758, 16.297], [6.466, 6.974, 13.197]]}, "run_times": ["melt and quench of 2 cells with the learned potential PET-MAD, 64 runs (165 atoms): 2,286 to 6,324 s each on 4 vCPUs (AMD EPYC, Intel Xeon).", "r²SCAN relaxation, 128 runs (165 atoms): 93 to 1,275 s each on 16 vCPUs (AMD EPYC, Intel Xeon).", "HSE06 single point, 4 runs (165 atoms): 415 to 929 s each on 16 vCPUs (AMD EPYC, Intel Xeon)."]}